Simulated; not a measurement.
{"material": "amorphous SiO₂/largely crystalline HfO₂ with an oxide layer of 75% Sc and 25% Zr", "family": "dipole layers between amorphous silica and largely crystalline hafnia", "design": {"dopant": "Sc", "codopant": "Zr", "share": 25}, "added_cations_1e14_per_cm2": {"Sc": 5.44, "Zr": 1.81}, "method": "Learned potentials made this structure. NEP89 quenched the two films, and PET-MAD relaxed them, and then, with every mass set to 25 u, melted the middle of the stack at 5000 K, held it at 3200 K for 4.5 ps, cooled it to 1400 K in 9 ps and then to 100 K, and relaxed it. r²SCAN at 500 eV (PAW, Γ point, dipole correction) then relaxed it for up to 12 steps, towards 0.12 eV/Å. Atoms tagged 0 stayed where the potentials put them, and those tagged 2 moved as one body. The undoped stacks' and crystalline oxides' values were calculated beforehand in the DFT code, with the same PAW files. A threshold shift is the vacuum step of a blank, which is the same stack with a layer of HfO₂, less this stack's.", "check_against_measurements": "This method missed its check: for six elements, differences between mean shifts were 0.32 V off, where 0.25 was allowed and predicting no change gives 0.44. That supports a large change's direction, and not its size. The other quantities are unchecked. Measured with Sc alone, in other stacks: −0.05 V for a whole film of its oxide, with fixed charge taken out (Adachi et al., ECS Transactions 11(4), 157, 2007). No measured shift was compared for Zr.", "limits": "There is no silicon channel, gate metal or fixed charge, and the layer was put at the interface by hand. The potentials have no explicit long-range electrostatics. PET-MAD's energies favour large dipoles more than r²SCAN's do, so it probably exaggerates differences between layers. The slab's free faces can set its gap. The melt's height is fixed by an assumed volume for each oxide, which the added thickness mostly repeats.", "note": "This is one small glass. Its step scatters from glass to glass by 0.6 to 1.2 V, depending on the layer, so only the mean of many is a prediction. A state's shares are as the DFT code divides it among the atoms, and another division would give other shares.", "zero_of_the_shifts": "The blank only adds HfO₂ to HfO₂, which should shift nothing, yet its vacuum step lies 0.26 ± 0.05 V from that of the stack with no layer, for an unknown cause. So the zero of these shifts is unsure by about that much, and those from the blank were mostly more negative than the measured ones. This layer's mean shift is negative from the blank and positive from the stack with no layer, so the calculation doesn't show which way it moves a threshold.", "threshold_shift_of_all_cells_V": {"mean": -0.124, "standard_error": 0.065, "cells": 127, "mean_from_the_stack_with_no_layer": 0.14}, "r2SCAN": {"vacuum_step_hafnia_less_silica_eV": -1.132, "slab_gap_eV": 3.943, "highest_filled_state_shares": {"O": 0.93, "Si": 0.0, "Hf": 0.06, "Sc": 0.0, "Zr": 0.0}, "lowest_empty_state_shares": {"O": 0.36, "Si": 0.01, "Hf": 0.27, "Sc": 0.06, "Zr": 0.3}, "threshold_shift_V": -0.393, "largest_force_left_eV_per_angstrom": 0.112, "dopants": {"Sc": {"effective_coordination_number": 4.85, "oxygen_bond_angstrom": 2.068, "share_of_its_oxygens_on_Si": 0.41, "share_of_its_oxygens_on_Hf": 0.64}, "Zr": {"effective_coordination_number": 5.13, "oxygen_bond_angstrom": 2.109, "share_of_its_oxygens_on_Si": 0.18, "share_of_its_oxygens_on_Hf": 0.91}}, "Si_O_Si_bridges": 41, "oxygens_on_one_Si": 14, "O_O_bonds": 0}, "structure_from_the_learned_potentials": {"cell_angstrom": [10.5, 10.5, 28.0], "elements": "O Si Si O O O Si O O O O Si O Si Si O Si Si O O O Si Si O O O O O O O O O Si O O O Si Si O O O Si O O O O Si O Si O Si O O O O Si O O Si Si O O Si Si O O Si O Si O O O Hf O O Hf O O Hf O O O Hf Hf Hf O O Hf O O Hf O O Hf O O O Hf O O O O O O Hf Hf O O O O O O O O O O O Hf Hf O O O O O O Hf Hf O O Hf O O Hf Hf Hf O O O O Hf O Hf Hf Hf O O O O Sc O O O O Sc O Sc Zr Sc O Zr Sc Sc O O O", "tags": "110111100111101011111011101101111001010000000011000001100111110010010000122122112221122122111222111111122111211212221221112122122211222221111221111111111111111111111", "positions_angstrom": [[1.682, 2.552, 9.312], [1.692, 8.027, 9.152], [0.545, 3.571, 8.613], [10.492, 3.166, 11.784], [10.432, 4.575, 9.71], [7.902, 2.494, 11.726], [5.498, 9.495, 11.895], [4.433, 6.752, 5.026], [5.133, 9.379, 5.522], [8.417, 9.28, 9.998], [4.858, 5.519, 9.254], [10.266, 4.723, 11.322], [9.778, 1.204, 13.144], [8.955, 9.348, 6.663], [2.692, 5.986, 15.347], [5.259, 4.156, 5.082], [9.244, 7.945, 10.358], [0.239, 1.942, 14.284], [9.067, 7.732, 11.949], [5.597, 9.89, 10.334], [8.64, 4.998, 11.621], [8.358, 6.497, 7.916], [2.504, 9.578, 11.518], [6.396, 4.606, 12.57], [2.328, 0.666, 11.165], [4.256, 7.725, 7.464], [8.652, 6.697, 9.494], [0.291, 7.982, 9.934], [6.817, 6.023, 7.84], [2.44, 5.842, 16.996], [0.019, 1.014, 15.638], [10.443, 3.473, 14.612], [5.62, 0.609, 9.24], [9.848, 2.943, 7.639], [9.446, 10.3, 7.877], [6.175, 8.099, 12.438], [4.066, 5.213, 5.46], [2.876, 1.996, 10.354], [5.896, 3.523, 7.492], [5.955, 1.586, 5.567], [10.474, 4.151, 5.35], [6.244, 3.152, 5.947], [1.408, 8.662, 7.7], [2.59, 8.597, 5.459], [10.284, 9.016, 5.737], [8.441, 7.936, 7.237], [7.339, 3.98, 11.412], [9.613, 1.068, 10.348], [6.064, 0.06, 6.181], [7.864, 3.404, 5.76], [1.165, 8.214, 6.167], [2.559, 4.74, 5.013], [1.379, 4.453, 7.516], [7.239, 1.015, 9.22], [4.347, 1.593, 9.628], [1.242, 4.994, 5.964], [0.971, 6.608, 5.996], [2.456, 6.6, 8.995], [9.432, 1.927, 11.72], [8.672, 0.22, 9.297], [5.964, 0.133, 12.945], [6.892, 4.098, 9.856], [9.262, 3.897, 6.424], [3.867, 6.323, 8.253], [2.662, 8.938, 10.036], [5.434, 0.229, 7.68], [4.122, 8.143, 5.865], [1.405, 8.899, 12.478], [6.134, 4.733, 8.554], [9.126, 5.378, 7.066], [7.634, 10.082, 6.024], [3.843, 5.244, 7.059], [0.186, 7.457, 13.353], [5.527, 7.654, 21.171], [5.526, 10.377, 20.977], [0.298, 2.159, 17.644], [9.027, 7.653, 21.169], [7.279, 5.167, 22.932], [8.796, 10.096, 15.657], [7.233, 1.031, 19.362], [9.029, 10.376, 20.978], [0.276, 2.726, 22.982], [9.027, 3.874, 22.559], [9.112, 4.898, 18.845], [7.318, 2.55, 17.045], [3.776, 5.168, 22.932], [9.025, 2.403, 21.169], [3.682, 7.468, 17.597], [3.776, 7.976, 22.984], [7.276, 2.726, 22.987], [8.946, 9.977, 18.906], [0.319, 6.124, 19.3], [1.992, 3.302, 17.326], [9.028, 9.123, 22.561], [0.277, 7.975, 22.984], [0.278, 10.418, 22.934], [3.938, 9.091, 18.762], [1.914, 4.882, 18.856], [7.357, 6.253, 19.326], [5.354, 3.67, 17.035], [5.542, 6.601, 17.469], [2.065, 0.782, 17.212], [0.378, 1.019, 19.278], [0.276, 5.168, 22.932], [2.027, 3.873, 22.559], [5.629, 0.638, 14.84], [9.058, 6.399, 14.169], [7.06, 8.991, 18.832], [7.277, 10.416, 22.934], [3.818, 1.119, 19.297], [4.836, 2.457, 14.363], [9.029, 5.127, 20.975], [0.224, 9.047, 19.087], [2.028, 10.376, 20.977], [5.528, 5.128, 20.976], [5.528, 2.402, 21.172], [8.869, 8.828, 17.12], [5.528, 3.874, 22.559], [7.276, 6.538, 21.458], [3.832, 3.839, 19.092], [8.85, 5.974, 17.151], [3.607, 6.343, 19.281], [2.027, 2.402, 21.169], [7.502, 1.239, 15.364], [3.777, 2.726, 22.985], [3.777, 1.287, 21.46], [5.598, 4.979, 18.799], [7.278, 7.975, 22.986], [2.026, 5.127, 20.976], [2.027, 9.123, 22.56], [1.349, 6.463, 14.648], [8.905, 0.862, 17.438], [0.276, 6.538, 21.458], [5.528, 9.124, 22.561], [0.276, 1.287, 21.459], [2.026, 7.654, 21.168], [3.777, 10.417, 22.935], [2.072, 8.757, 17.026], [0.271, 3.639, 19.102], [1.91, 9.971, 18.861], [7.412, 3.901, 15.474], [7.276, 1.288, 21.46], [3.776, 6.538, 21.458], [5.607, 10.39, 18.905], [6.749, 9.233, 15.317], [3.872, 10.034, 15.068], [3.188, 3.064, 11.526], [10.466, 9.117, 14.765], [7.469, 7.389, 17.591], [3.922, 9.248, 12.27], [5.482, 1.052, 17.136], [7.255, 3.781, 18.753], [0.591, 5.843, 12.064], [5.682, 4.43, 14.685], [9.244, 3.411, 17.164], [3.119, 3.012, 13.455], [3.79, 2.404, 17.702], [5.334, 8.091, 14.42], [1.832, 1.591, 14.076], [1.865, 10.045, 15.509], [7.529, 6.511, 12.883], [9.191, 4.834, 15.474], [3.767, 7.24, 15.444], [3.451, 4.737, 14.617], [6.244, 6.373, 14.499]]}, "structure_after_r2SCAN": {"cell_angstrom": [10.5, 10.5, 28.0], "elements": "O Si Si O O O Si O O O O Si O Si Si O Si Si O O O Si Si O O O O O O O O O Si O O O Si Si O O O Si O O O O Si O Si O Si O O O O Si O O Si Si O O Si Si O O Si O Si O O O Hf O O Hf O O Hf O O O Hf Hf Hf O O Hf O O Hf O O Hf O O O Hf O O O O O O Hf Hf O O O O O O O O O O O Hf Hf O O O O O O Hf Hf O O Hf O O Hf Hf Hf O O O O Hf O Hf Hf Hf O O O O Sc O O O O Sc O Sc Zr Sc O Zr Sc Sc O O O", "tags": "110111100111101011111011101101111001010000000011000001100111110010010000122122112221122122111222111111122111211212221221112122122211222221111221111111111111111111111", "positions_angstrom": [[1.677, 2.541, 9.284], [1.705, 8.039, 9.149], [0.545, 3.571, 8.613], [10.519, 3.198, 11.704], [10.416, 4.609, 9.655], [7.933, 2.508, 11.692], [5.577, 9.52, 11.763], [4.433, 6.752, 5.026], [5.133, 9.379, 5.522], [8.401, 9.328, 9.982], [4.861, 5.521, 9.254], [10.272, 4.757, 11.26], [9.856, 1.18, 13.004], [8.955, 9.348, 6.663], [2.68, 6.018, 15.156], [5.259, 4.156, 5.082], [9.246, 7.997, 10.316], [0.347, 1.927, 14.107], [9.079, 7.794, 11.902], [5.6, 9.882, 10.203], [8.654, 5.008, 11.585], [8.358, 6.497, 7.916], [2.594, 9.603, 11.485], [6.384, 4.621, 12.49], [2.428, 0.688, 11.129], [4.256, 7.725, 7.464], [8.664, 6.728, 9.486], [0.302, 8.044, 9.934], [6.817, 6.023, 7.84], [2.504, 5.895, 16.8], [0.109, 1.005, 15.445], [10.596, 3.459, 14.452], [5.638, 0.661, 9.204], [9.848, 2.943, 7.639], [9.446, 10.3, 7.877], [6.256, 8.136, 12.291], [4.066, 5.213, 5.46], [2.908, 2.028, 10.299], [5.896, 3.523, 7.492], [5.955, 1.586, 5.567], [10.474, 4.151, 5.35], [6.244, 3.152, 5.947], [1.408, 8.662, 7.7], [2.59, 8.597, 5.459], [10.284, 9.016, 5.737], [8.441, 7.936, 7.237], [7.356, 3.988, 11.378], [9.641, 1.113, 10.261], [6.064, 0.06, 6.181], [7.864, 3.404, 5.76], [1.165, 8.214, 6.167], [2.559, 4.74, 5.013], [1.379, 4.453, 7.516], [7.251, 1.071, 9.185], [4.386, 1.656, 9.586], [1.242, 4.994, 5.964], [0.971, 6.608, 5.996], [2.453, 6.602, 8.994], [9.462, 1.961, 11.632], [8.669, 0.254, 9.265], [6.046, 0.204, 12.744], [6.924, 4.094, 9.822], [9.262, 3.897, 6.424], [3.867, 6.323, 8.253], [2.694, 8.947, 10.01], [5.434, 0.229, 7.68], [4.122, 8.143, 5.865], [1.529, 8.949, 12.499], [6.134, 4.733, 8.554], [9.126, 5.378, 7.066], [7.634, 10.082, 6.024], [3.843, 5.244, 7.059], [0.191, 7.489, 13.256], [5.6, 7.717, 20.889], [5.599, 10.44, 20.696], [0.394, 2.212, 17.38], [9.099, 7.717, 20.888], [7.351, 5.231, 22.65], [8.83, 10.142, 15.421], [7.295, 1.11, 19.076], [9.102, 10.44, 20.696], [0.349, 2.79, 22.7], [9.1, 3.938, 22.277], [9.186, 4.953, 18.586], [7.42, 2.586, 16.823], [3.849, 5.231, 22.651], [9.098, 2.466, 20.888], [3.743, 7.528, 17.355], [3.849, 8.039, 22.702], [7.349, 2.789, 22.706], [9.017, 10.022, 18.637], [0.391, 6.175, 19.025], [2.068, 3.359, 17.062], [9.101, 9.187, 22.279], [0.35, 8.039, 22.702], [0.35, 10.482, 22.653], [4.023, 9.158, 18.481], [1.98, 4.919, 18.607], [7.416, 6.323, 19.042], [5.415, 3.769, 16.757], [5.591, 6.674, 17.172], [2.165, 0.833, 16.942], [0.452, 1.073, 19.001], [0.348, 5.232, 22.651], [2.1, 3.937, 22.277], [5.699, 0.703, 14.649], [9.061, 6.453, 14.047], [7.119, 9.052, 18.552], [7.349, 10.48, 22.653], [3.897, 1.185, 19.022], [4.852, 2.503, 14.237], [9.101, 5.191, 20.693], [0.296, 9.109, 18.832], [2.1, 10.44, 20.696], [5.6, 5.191, 20.694], [5.6, 2.466, 20.89], [8.944, 8.867, 16.874], [5.6, 3.938, 22.277], [7.349, 6.602, 21.177], [3.911, 3.893, 18.822], [8.913, 6.016, 16.901], [3.7, 6.406, 19.023], [2.1, 2.466, 20.888], [7.572, 1.309, 15.104], [3.85, 2.79, 22.703], [3.849, 1.351, 21.179], [5.66, 5.057, 18.52], [7.35, 8.039, 22.704], [2.099, 5.191, 20.694], [2.1, 9.187, 22.278], [1.265, 6.387, 14.54], [8.949, 0.912, 17.176], [0.349, 6.601, 21.176], [5.6, 9.188, 22.279], [0.348, 1.351, 21.178], [2.099, 7.718, 20.886], [3.85, 10.481, 22.654], [2.111, 8.799, 16.802], [0.349, 3.684, 18.846], [1.98, 10.03, 18.59], [7.511, 3.958, 15.253], [7.349, 1.352, 21.179], [3.849, 6.602, 21.176], [5.678, 10.451, 18.638], [6.789, 9.288, 15.122], [3.973, 10.043, 14.89], [3.196, 3.146, 11.418], [10.493, 9.139, 14.59], [7.531, 7.444, 17.292], [4.021, 9.237, 12.199], [5.564, 1.13, 16.879], [7.313, 3.852, 18.484], [0.612, 5.893, 11.949], [5.716, 4.48, 14.609], [9.326, 3.453, 16.935], [3.149, 3.073, 13.339], [3.863, 2.464, 17.427], [5.312, 8.162, 14.226], [1.93, 1.559, 13.888], [1.94, 10.048, 15.259], [7.524, 6.537, 12.786], [9.307, 4.856, 15.267], [3.702, 7.31, 15.18], [3.47, 4.789, 14.448], [6.227, 6.442, 14.357]]}, "run_times": ["melt and quench of 2 cells with the learned potential PET-MAD, 64 runs (165 atoms): 1,986 to 4,777 s each on 4 vCPUs (AMD EPYC, Intel Xeon).", "r²SCAN relaxation, 128 runs (165 atoms): 116 to 967 s each on 16 vCPUs (AMD EPYC, Intel Xeon).", "HSE06 single point, 4 runs (165 atoms): 430 to 681 s each on 16 vCPUs (AMD EPYC)."]}